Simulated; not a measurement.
{"formula": "CeHf3O8", "space_group": "P1", "property": "surface energy and band edges", "of": {"face": "(1 0 0)", "terminations": ["2 O, with Ce at 0.96 Å beneath it as cut", "O, with O at 0.30 Å and 2 Hf at 1.23 Å beneath it as cut"]}, "method": {"name": "r²SCAN on a slab", "program": "dft"}, "notes": ["The cut breaks 10.9 Hf–O (2.02 to 2.09 Å) and 7.3 Ce–O (2.16 to 2.79 Å) bonds per nm², for the two new faces together.", "The slab's two sides differ, so its energy and stress are their means, and any pair of numbers is in the order of the terminations.", "The slab is bare and stoichiometric. A learned potential (PET-OMat) chose its cut.", "The values leave out spin–orbit coupling.", "The remaining notes are on the crystal's structure and ground state.", "The gap in r²SCAN is typically 20 to 30% too narrow, by our tests.", "With spin–orbit coupling a gap in r²SCAN is usually too narrow, so it needn't be nearer the real one than the gap without."], "caution": "Some of these results are doubtful; see the notes after them.", "structure": {"cell": {"a": 5.154, "b": 5.175, "c": 5.311, "alpha": 91.42, "beta": 90.39, "gamma": 91.58}, "sites": [["Ce", "1a", 0, 0, 0], ["Hf", "1a", 0.0246, 0.5139, 0.4563], ["Hf", "1a", 0.4815, 0.5132, 0.9538], ["Hf", "1a", 0.4838, 0.0194, 0.513], ["O", "1a", 0.2192, 0.2694, 0.705], ["O", "1a", 0.244, 0.7559, 0.74], ["O", "1a", 0.2951, 0.7592, 0.2535], ["O", "1a", 0.2996, 0.2706, 0.2233], ["O", "1a", 0.6626, 0.1782, 0.8456], ["O", "1a", 0.7218, 0.6904, 0.6495], ["O", "1a", 0.8116, 0.6293, 0.1434], ["O", "1a", 0.8166, 0.1615, 0.365]], "relaxed_in": "r²SCAN", "starting_structure": "an ordered model of a disordered alloy, made by putting other elements into a structure from the Materials Project or the Crystallography Open Database and relaxing it with the learned potential PET-OMat", "slab": {"atoms": 36, "thickness_A": 15.5, "surface_cell": {"a": 5.18, "b": 5.31, "gamma": 91.4}}}, "values": {"mean_surface_energy_J_per_m2": null, "ionisation_energy_eV": null, "electron_affinity_eV": null}, "ground_state": {"method": "r²SCAN", "program": "dft", "energy_above_hull_meV_per_atom": 56, "magnetic_order": "none"}, "notes_on_the_results": {"notes": ["As cut, the slab has an electric field inside, from a polar cut or from charge that passes between its sides, and it wasn't relaxed. Another termination of this face needn't have one. Such a field tilts a slab's levels, and makes its energy depend on its thickness. So its figures are unreliable, and none is given as a value."], "on_the_method": {"known_error": "None applies, since it gives no value."}}, "run_times": {"this_property": ["The learned potential PET-OMat, first guess at the structure, which DFT may not use (12 atoms): 11 s on 4 vCPUs (AMD EPYC).", "The learned potential PET-OMat, screening and relaxations of candidate slabs, 6 runs (at most 128 atoms): from 94 s (1 face) to 5.2 min (12 faces) on 16 vCPUs, summing to 15 min.", "r²SCAN single point, 18 runs: from 18 s (24 atoms, 48 k-points) to 75 min (72 atoms, 64 k-points, cell with vacuum) on 16 vCPUs, summing to 6.7 h.", "r²SCAN single point, 6 runs (12 atoms): from 28 s to 36 s (both of those: 80 k-points) on 4 vCPUs, summing to 3.2 min.", "r²SCAN single point (144 atoms, 40 k-points, cell with vacuum): 2.8 h on 32 vCPUs (AMD EPYC).", "r²SCAN single point (12 atoms, 1,408 k-points): 17 s on one H100 GPU.", "r²SCAN single point with band energies, 2 runs (12 atoms, bands at 1 k-point): 28 s (48 k-points) and 35 s (72 k-points) on 4 vCPUs (AMD EPYC).", "HSE06 single point with band energies (12 atoms, 72 k-points, bands at 3 k-points): 1.7 min on 16 vCPUs (AMD EPYC).", "Together these used 201 vCPU-hours and 17 s of an H100.", "These runs were for 7 cuts of its faces together."]}}